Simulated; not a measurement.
{"material": "amorphous Hf₆₀Al₃₅Ta₅ oxide", "family": "amorphous high-κ oxides", "design": {"base": "Hf", "second": "Al", "second_percent": 35, "third": "Ta", "third_percent": 5, "fourth": null, "fourth_percent": 0, "nitrogen": 0}, "nominal_atomic_percent": {"Al": 12.28, "Hf": 21.05, "O": 64.91, "Ta": 1.75}, "method": "One cell of this glass, which learned potentials quenched from the melt and DFT then relaxed. One cell's values scatter about the glass's. Springs kept the hot anions from pairing. So fast a quench leaves more disorder than a real glass has, and the composition may really crystallise or unmix. VASP then calculated the cells in r²SCAN+rVV10 at one k-point, without spin. A cell counts as relaxed if no force is over 0.15 eV/Å. A learned potential proposes how the ions follow a strain or a field, and directions in which it slides are pinned. That can leave one cell's modulus a fifth too high. The moduli are Voigt's averages, an upper bound. Neighbours are counted within 1.32 times the cation's usual distance to its three nearest anions, and their means are over the cations. The mean bond length averages each kind of bond's median. The formation energy is from the elements' crystals and molecules, whose runs had their own cutoff and k-meshes, with no correction. The electrons' responses are plain r²SCAN's. The spectrum is of independent electrons on a finer mesh, with the empty bands raised by HSE06's shift. Tauc's line is fitted where α is 30,000 to 200,000 per cm, and no gap is given where it ends well below the cells' lowest transitions. The index is at 633 nm, from ε∞ in a finite field, with that spectrum's dispersion.", "check_against_measurements": {"summary": "Against measurements on dense films and bulk glasses of oxides and oxynitrides, this method's mean error, and its root-mean-square error in a change, were: density 1% low and 5% (45 cases); Young's modulus 18% low and 21% (29 cases); index 1% high and 3% (34 cases); dielectric constant κ 3% low and 37% (76 cases); Tauc gap 13% low and 23% (31 cases, and 1 with no value). Over amorphous materials of all sorts, they were 1% high and 2% for 50 bond lengths, and 1% high and 13% for 53 coordination numbers. No formation energy or thermal conductivity was compared.", "properties": {"density": {"bar": "met", "least_change_taken_as_resolved": "12%"}, "Young's modulus": {"bar": "missed, with an error in a change of 21% (23% among films), against a bar of 11% and 64% for predicting no change", "least_change_taken_as_resolved": "26%"}, "refractive index": {"bar": "missed, with an error in a change of 4.1% among films, against a bar of 3.5% and 19% for predicting no change", "least_change_taken_as_resolved": "7%"}, "dielectric constant κ": {"bar": "missed, with an error in a change of 37% (45% among films), against a bar of 15% and 90% for predicting no change", "least_change_taken_as_resolved": "57%"}, "Tauc gap": {"bar": "missed, with an error in a change of 23%, against a bar of 9% and 39% for predicting no change", "least_change_taken_as_resolved": "26%"}, "mean bond length": {"bar": "missed, with an error in a change of 2.7% among films, against a bar of 2% and 22% for predicting no change", "least_change_taken_as_resolved": "4%"}, "mean coordination number": {"bar": "missed, with an error in a change of 13% (15% among films), against a bar of 10% and 69% for predicting no change", "least_change_taken_as_resolved": "17%"}}}, "atoms_in_the_cell": {"Al": 12, "Hf": 21, "O": 65, "Ta": 2}, "density_g_per_cm3": 7.902, "youngs_modulus_gpa": 159.661, "mean_coordination": 5.971, "mean_bond_length_angstrom": 2.021, "formation_energy_ev_per_atom": -3.525, "bulk_modulus_gpa": 122.318, "shear_modulus_gpa": 62.248, "failures": [], "structure_from_the_learned_potential": {"cubic_cell_side_angstrom": 10.544, "positions_angstrom": {"Al": [[8.019, 8.435, 7.105], [1.782, 8.47, 0.464], [10.177, 2.593, 5.717], [2.12, 4.233, 4.282], [6.941, 3.456, 7.822], [0.974, 0.272, 9.859], [8.766, 2.311, 10.478], [4.901, 4.222, 3.134], [10.003, 2.094, 8.182], [3.116, 1.056, 8.674], [8.423, 4.944, 9.344], [7.526, 3.02, 4.169]], "Hf": [[0.356, 10.242, 6.478], [3.411, 5.939, 10.288], [4.283, 10.204, 1.231], [5.92, 10.478, 8.405], [1.356, 10.188, 3.463], [7.873, 5.183, 1.84], [2.159, 4.238, 7.71], [0.1, 7.708, 8.531], [8.415, 5.647, 5.796], [9.63, 8.024, 3.085], [10.372, 2.366, 2.894], [5.573, 2.701, 0.229], [0.424, 5.376, 0.505], [2.506, 2.873, 1.094], [5.492, 6.296, 7.712], [7.994, 0.071, 1.832], [6.485, 10.382, 4.595], [2.928, 7.196, 2.883], [4.661, 2.655, 6.135], [6.269, 7.206, 3.916], [0.95, 7.065, 5.563]], "O": [[6.151, 3.979, 1.857], [6.246, 1.832, 7.396], [1.797, 5.927, 4.071], [10.062, 1.325, 9.722], [6.583, 7.049, 1.884], [4.617, 6.02, 3.432], [3.347, 2.481, 7.671], [1.135, 8.271, 2.24], [7.72, 1.256, 3.876], [8.601, 3.071, 8.685], [0.467, 3.163, 7.232], [0.119, 8.897, 4.762], [0.697, 3.668, 1.638], [8.669, 3.636, 2.972], [5.622, 4.31, 6.842], [3.218, 9.609, 2.825], [4.794, 0.633, 5.32], [9.232, 1.605, 1.485], [9.933, 5.928, 9.342], [8.094, 8.972, 0.688], [1.617, 7.032, 9.934], [4.75, 1.201, 9.548], [4.011, 4.061, 0.346], [2.695, 8.011, 4.84], [0.505, 3.577, 4.491], [1.107, 5.81, 7.056], [7.215, 1.388, 0.189], [7.77, 8.683, 3.791], [3.06, 3.945, 5.732], [7.378, 5.533, 3.945], [9.324, 7.121, 6.913], [3.556, 7.796, 0.993], [9.594, 6.396, 1.799], [6.423, 3.879, 9.475], [2.224, 10.428, 5.418], [6.048, 10.284, 2.451], [4.087, 10.255, 7.675], [2.209, 5.776, 1.506], [1.51, 1.303, 2.308], [5.224, 6.717, 9.725], [9.492, 9.334, 7.712], [1.352, 8.439, 7.119], [9.542, 1.225, 6.763], [5.583, 9.432, 10.291], [7.673, 5.228, 7.737], [8.501, 3.508, 5.645], [3.675, 5.496, 8.261], [0.112, 1.123, 4.604], [8.965, 4.089, 0.365], [5.756, 3.233, 4.372], [6.975, 9.821, 6.539], [1.427, 0.428, 8.089], [2.098, 1.76, 10.046], [4.423, 7.793, 6.92], [9.777, 6.504, 4.526], [7.006, 8.175, 8.564], [7.64, 6.135, 10.422], [2.563, 10.006, 0.038], [4.185, 1.644, 1.472], [5.134, 8.764, 4.565], [9.826, 9.981, 2.592], [3.236, 3.632, 3.046], [6.877, 7.029, 5.997], [1.739, 4.411, 9.768], [0.321, 9.131, 10.069]], "Ta": [[3.781, 9.277, 5.873], [6.732, 7.813, 0.034]]}}, "structure_relaxed_by_dft": {"cubic_cell_side_angstrom": 10.478, "positions_angstrom": {"Al": [[7.986, 8.352, 7.062], [1.79, 8.398, 0.454], [10.069, 2.56, 5.685], [2.027, 4.164, 4.225], [7.047, 3.461, 7.612], [0.969, 0.253, 9.852], [8.617, 2.252, 10.292], [4.852, 4.192, 3.095], [10.115, 2.025, 8.169], [3.063, 1.047, 8.598], [8.352, 4.88, 9.282], [7.45, 3.005, 4.175]], "Hf": [[0.307, 10.19, 6.405], [3.381, 5.906, 10.222], [4.281, 10.171, 1.222], [6.017, 0.174, 8.488], [1.421, 10.113, 3.485], [7.819, 5.134, 1.856], [2.154, 4.242, 7.662], [0.148, 7.622, 8.457], [8.388, 5.638, 5.71], [9.594, 8.004, 2.967], [10.175, 2.181, 2.823], [5.534, 2.751, 0.14], [0.376, 5.265, 0.507], [2.464, 2.851, 1.105], [5.529, 6.232, 7.707], [7.911, 10.408, 1.958], [6.428, 10.362, 4.697], [2.902, 7.118, 2.887], [4.604, 2.688, 6.087], [6.228, 7.203, 3.895], [0.926, 7.052, 5.516]], "O": [[6.1, 3.937, 1.811], [6.229, 1.881, 7.286], [1.747, 5.87, 4.059], [10.014, 1.317, 9.762], [6.535, 7.003, 1.9], [4.583, 5.985, 3.42], [3.327, 2.493, 7.632], [1.114, 8.229, 2.217], [7.723, 1.242, 3.964], [8.659, 3.076, 8.569], [0.5, 3.157, 7.131], [0.107, 8.854, 4.705], [0.599, 3.532, 1.606], [8.614, 3.618, 3.014], [5.64, 4.337, 6.721], [3.237, 9.518, 2.797], [4.727, 0.661, 5.348], [8.731, 1.65, 1.475], [9.845, 5.895, 9.294], [8.163, 8.768, 0.852], [1.627, 6.975, 9.846], [4.64, 1.256, 9.495], [3.981, 4.023, 0.29], [2.661, 7.984, 4.797], [0.418, 3.486, 4.384], [1.134, 5.865, 7.076], [7.087, 1.277, 10.084], [7.733, 8.741, 3.702], [2.998, 3.944, 5.673], [7.261, 5.477, 3.948], [9.378, 7.089, 6.783], [3.518, 7.712, 0.994], [9.547, 6.324, 1.775], [6.448, 3.898, 9.301], [2.211, 10.393, 5.415], [5.969, 10.283, 2.505], [4.068, 10.212, 7.694], [2.163, 5.677, 1.5], [1.489, 1.266, 2.28], [5.2, 6.678, 9.72], [9.438, 9.253, 7.684], [1.418, 8.457, 7.064], [9.45, 1.225, 6.773], [5.65, 9.4, 10.275], [7.689, 5.258, 7.65], [8.357, 3.479, 5.698], [3.707, 5.435, 8.226], [0.102, 1.083, 4.624], [8.871, 4.012, 0.362], [5.686, 3.182, 4.311], [6.922, 9.776, 6.621], [1.309, 0.534, 8.046], [2.08, 1.74, 9.993], [4.426, 7.7, 6.912], [9.691, 6.502, 4.396], [7.102, 7.925, 8.558], [7.575, 6.018, 10.413], [2.574, 9.93, 0.024], [4.202, 1.667, 1.461], [5.112, 8.735, 4.621], [9.83, 10.077, 2.591], [3.188, 3.603, 3.018], [6.932, 7.086, 5.947], [1.706, 4.352, 9.698], [0.33, 9.051, 10.012]], "Ta": [[3.742, 9.223, 5.962], [6.735, 7.729, 0.014]]}}, "run_times": ["melt and quench on the learned potential PET-MAD-S 1.6 (with VASP's single points, to correct its pressure), 6 runs (99 to 100 atoms): 5,852 to 9,553 s each on 4 vCPUs (AMD EPYC).", "r²SCAN+rVV10 relaxation in VASP, 6 runs (99 to 100 atoms): 252 to 929 s each on 16 vCPUs (AMD EPYC, Intel Xeon).", "r²SCAN response to a field in VASP, 4 runs (99 to 100 atoms): 1,087 to 1,509 s each on 16 vCPUs (AMD EPYC).", "r²SCAN+rVV10 force constants in VASP, 4 runs (99 to 100 atoms): 547 to 1,237 s each on 16 vCPUs (AMD EPYC).", "r²SCAN+rVV10 elastic constants in VASP, 6 runs (99 to 100 atoms): 857 to 1,570 s each on 16 vCPUs (AMD EPYC, Intel Xeon).", "HSE06 levels in VASP, 4 runs (99 to 100 atoms): 176 to 201 s each on 16 vCPUs (AMD EPYC, Intel Xeon).", "r²SCAN optical spectrum in VASP, 4 runs (99 to 100 atoms): 513 to 966 s each on 16 vCPUs (AMD EPYC)."]}